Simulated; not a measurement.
{"formula": "BaFeSi4O10", "space_group": "P2_12_12", "property": "surface energy and band edges", "of": {"face": "(0 0 1)", "termination": "Ba, with 2 O at 1.38 Å beneath it as cut"}, "method": {"name": "r²SCAN+U (U = 2.5 eV on Fe) on a slab, with HSE06 for the band edges that are marked so", "program": "dft", "known_error": "Magnets with a gap are untested, and on ten faces of other crystals ionisation energies were on average 0.8 eV too low in r²SCAN and 0.4 eV off in HSE06, and up to 1.7 and 1.1 too low. No slab in those tests had a U."}, "notes": ["The slab was started in the crystal's magnetic order, and no other was tried at the face.", "The moments are sizes, for each element's outermost atoms, however deep those lie. Each is within a sphere whose radius is about 0.4 of its atom's shortest bond, so a change in that bond at the face changes the value by that alone.", "The cut isn't flat, but goes round some atoms.", "The cut breaks 21.4 Ba–O (2.77 to 3.26 Å) bonds per nm², for the two new faces together.", "In the slab's middle, the orbitals that have a U started from the crystal's own filling. Near its faces they went on from a thinner slab's, which had started from that too. The free atoms were slightly shaken. The outer ions' other fillings weren't searched, and one may lie lower.", "The slab is bare and stoichiometric. A learned potential (PET-OMat) chose its cut and starting positions, from which r²SCAN+U relaxed it, with its middle held. A reconstruction may have been missed.", "The remaining notes are on the crystal's structure and ground state.", "In our tests on oxides, the gap in r²SCAN with a U missed measured ones by 0.5 eV on average, and was about as often too wide as too narrow.", "r²SCAN+U can choose the wrong magnetic order, or give one to a crystal that really has none."], "caution": "Some of these results are doubtful; see the notes after them.", "values": {"surface_energy_J_per_m2": 0.64, "ionisation_energy_eV": 3.32, "electron_affinity_eV": -0.19, "ionisation_energy_hse06_eV": 3.54, "electron_affinity_hse06_eV": -0.57, "tensile_surface_stress_averaged_over_directions_N_per_m": -1.5, "outer_atoms_move_out_from_slab_middle_A": {"Ba": -0.71}, "moment_within_spheres_of_topmost_atoms_μB": {"Fe": 3.42}, "their_moment_within_spheres_in_the_crystal_μB": {"Fe": 3.39}}, "structure": {"cell": {"a": 7.416, "b": 7.564, "c": 8.084}, "sites": [["Ba", "2a", 0, 0, 0.0236], ["Fe", "2b", 0, 0.5, 0.81], ["Si", "4c", 0.1846, 0.2798, 0.3279], ["Si", "4c", 0.2426, 0.6844, 0.2948], ["O", "4c", 0.0274, 0.7194, 0.2731], ["O", "4c", 0.1499, 0.2762, 0.8528], ["O", "4c", 0.1923, 0.2552, 0.5263], ["O", "4c", 0.2259, 0.6266, 0.7769], ["O", "4c", 0.2251, 0.9705, 0.7194]], "relaxed_in": "r²SCAN+U (U = 2.5 eV on Fe)", "starting_structure": "a calculated one from the Materials Project", "slab": {"atoms": 96, "thickness_A": 24.3, "surface_cell": {"a": 7.42, "b": 7.56, "gamma": 90.0}}}, "ground_state": {"method": "r²SCAN+U", "program": "dft", "energy_above_hull_meV_per_atom": 0, "magnetic_order": "ferromagnetic", "kind_of_order_is_decided_in_this_method": false}, "notes_on_the_results": {"notes": ["The slab's lowest empty level lies 0.5 eV below the crystal's conduction band. It isn't counted as a state of the face, since it is bound by under 0.7 eV, if at all, and so probably spreads into the vacuum.", "In HSE06 the crystal and the slab may have their open shells in different states, so its band edges are less sure.", "Another cut of this face gives 0.54 J/m².", "The remaining notes are on the crystal's structure and ground state.", "The magnetic order is undecided, since the lowest states are too close to rank with confidence.", "The gap depends on the order: in r²SCAN+U and on the same k-points, another state, with opposed spins and no net moment, has a gap that is 0.10 eV wider."]}, "run_times": {"this_property": ["The learned potential PET-OMat, first guess at the structure, which DFT may not use (32 atoms): 19 s on 4 vCPUs (AMD EPYC).", "The learned potential PET-OMat, screening and relaxations of candidate slabs, 6 runs: from 9 s (at most 96 atoms) to 9.1 min (at most 200 atoms, 4 faces) on 16 vCPUs, summing to 29 min.", "r²SCAN+U relaxation in a fixed cell, 10 runs (spin-polarised): from 37 s (32 atoms, 3×3×3 k-mesh, 6 steps) to 37 min (192 atoms, 3 k-points, cell with vacuum, 21 steps) on 16 vCPUs (AMD EPYC), summing to 67 min.", "r²SCAN+U single point (32 atoms, 3×3×3 k-mesh, spin-polarised): 48 s on 4 vCPUs (AMD EPYC).", "r²SCAN+U single point, 11 runs (spin-polarised): from 17 s (32 atoms, 48 k-points) to 7.8 min (192 atoms, 6 k-points, cell with vacuum) on 16 vCPUs (AMD EPYC), summing to 20 min.", "r²SCAN+U single point with band energies, 4 runs (spin-polarised): from 15 s (32 atoms, 3×3×3 k-mesh, bands at 1 k-point) to 17 min (192 atoms, 6 k-points, bands at 17 k-points, cell with vacuum) on 16 vCPUs (AMD EPYC), summing to 24 min.", "HSE06 single point with band energies (32 atoms, 3×3×3 k-mesh, bands at 3 k-points, spin-polarised): 84 s on 16 vCPUs (AMD EPYC).", "HSE06 single point, 2 runs (64 atoms, 4 k-points, spin-polarised, cell with vacuum): 47 to 54 min each on 16 vCPUs (AMD EPYC).", "Together these used 65 vCPU-hours.", "These runs were for 4 cuts of its faces together."]}}